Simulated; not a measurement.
{"material": "amorphous Ge₃₄Te₆₆", "family": "selector and phase-change alloys", "design": {"base": "Te", "second": "Ge", "second_percent": 34, "third": null, "third_percent": 0, "fourth": null, "fourth_percent": 0}, "nominal_atomic_percent": {"Ge": 34.0, "Te": 66.0}, "method": "One cell of this glass, which learned potentials quenched from the melt and DFT then relaxed. One cell's values scatter about the glass's. The melts were cooled under a load, which was chosen to bring six trial glasses near their measured densities. So fast a quench leaves more disorder than a real glass has, and the composition may really crystallise or unmix. VASP then calculated the cells in r²SCAN+rVV10 at one k-point, without spin. A cell counts as relaxed if no force is over 0.15 eV/Å. A learned potential proposes how the ions follow a strain or a field, and directions in which it slides are pinned. That can leave one cell's modulus a fifth too high. The moduli are Voigt's averages, an upper bound. Neighbours are counted within 0.4 Å of the sum of their covalent radii but not across four-membered rings, and their means are over the atoms. The mean bond length averages each kind of bond's median. The formation energy is from the elements' crystals and molecules, whose runs had their own cutoff and k-meshes, with no correction. The electrons' responses are plain r²SCAN's. The spectrum is of independent electrons on a finer mesh, with the empty bands raised by HSE06's shift. Tauc's line is fitted where α is 100,000 to 400,000 per cm. The index is at 1550 nm, from that spectrum alone. The index leaves out the defects' absorption, below the Tauc gap or under 0.25 eV in r²SCAN. A nearly gapless cell's index can be a fifth from the others'.", "check_against_measurements": {"summary": "Against measurements on chalcogenide films and glasses, this method's mean error, and its root-mean-square error in a change, were: density 3% low and 4% (32 cases, and 1 with no value); Young's modulus 14% low and 20% (32 cases); index 7% high and 11% (18 cases); dielectric constant κ 4% high and 24% (8 cases, and 2 with no value); Tauc gap 22% low and 29% (27 cases). Over amorphous materials of all sorts, they were 1% high and 2% for 50 bond lengths, and 1% high and 13% for 53 coordination numbers. Between like materials the Tauc gap did no better than predicting no change. There were too few cases to judge dielectric constant κ. No formation energy or thermal conductivity was compared.", "properties": {"density": {"bar": "met", "least_change_taken_as_resolved": "10%"}, "Young's modulus": {"bar": "missed, with an error in a change of 20%, against a bar of 13% and 44% for predicting no change", "least_change_taken_as_resolved": "22%"}, "refractive index": {"bar": "missed, with an error in a change of 11%, against a bar of 3.5% and 22% for predicting no change", "least_change_taken_as_resolved": "13%"}, "mean bond length": {"bar": "missed, with an error in a change of 2.7% among films, against a bar of 2% and 22% for predicting no change", "least_change_taken_as_resolved": "4%"}, "mean coordination number": {"bar": "missed, with an error in a change of 13% (15% among films), against a bar of 10% and 69% for predicting no change", "least_change_taken_as_resolved": "17%"}}, "failed": {"Tauc gap, between like materials": "an error in a change of 29%, against a bar of 9% and 24% for predicting no change"}}, "atoms_in_the_cell": {"Ge": 34, "Te": 66}, "density_g_per_cm3": 5.413, "youngs_modulus_gpa": 20.943, "mean_coordination": 2.7, "mean_bond_length_angstrom": 2.666, "formation_energy_ev_per_atom": 0.055, "static_dielectric_constant": 26.847, "refractive_index": 4.487, "tauc_gap_ev": 0.543, "bulk_modulus_gpa": 18.154, "shear_modulus_gpa": 8.007, "electronic_dielectric_constant": 15.759, "hse06_gap_between_levels_at_gamma_ev": 0.852, "failures": [], "structure_from_the_learned_potential": {"cubic_cell_side_angstrom": 14.827, "positions_angstrom": {"Ge": [[13.253, 4.82, 9.401], [3.262, 2.213, 2.929], [2.666, 2.05, 9.635], [8.254, 12.699, 1.72], [6.208, 5.384, 1.963], [7.456, 6.391, 13.077], [5.319, 9.789, 7.637], [8.95, 8.853, 9.625], [4.989, 7.526, 10.569], [3.109, 13.458, 0.052], [11.743, 6.727, 9.703], [14.648, 11.403, 10.458], [2.138, 1.575, 13.736], [11.185, 14.329, 3.871], [4.942, 4.569, 5.293], [5.51, 1.431, 8.2], [11.533, 10.567, 2.04], [0.987, 5.744, 3.229], [7.999, 8.641, 1.29], [12.957, 13.375, 7.134], [11.184, 13.889, 10.363], [9.518, 3.867, 0.812], [7.688, 7.139, 5.157], [4.024, 12.931, 7.398], [1.685, 13.622, 7.956], [10.72, 3.103, 4.52], [9.363, 0.395, 7.364], [11.514, 6.762, 2.261], [0.58, 7.845, 10.572], [13.522, 3.908, 0.255], [2.123, 9.873, 13.649], [1.786, 6.593, 1.025], [10.355, 1.046, 13.37], [11.93, 6.168, 5.854]], "Te": [[3.927, 10.899, 5.73], [14.062, 14.744, 2.807], [7.253, 11.955, 4.005], [9.831, 9.151, 3.386], [1.202, 13.538, 10.512], [12.145, 11.574, 9.586], [8.975, 0.973, 4.817], [0.362, 12.086, 6.333], [5.834, 10.16, 2.446], [8.653, 13.43, 10.69], [12.33, 14.368, 12.626], [10.091, 4.342, 6.875], [7.804, 9.194, 7.057], [6.787, 9.285, 11.252], [4.179, 3.693, 8.251], [7.466, 10.958, 14.704], [7.268, 0.196, 1.323], [9.256, 6.223, 10.204], [0.029, 6.092, 14.045], [9.602, 10.978, 12.658], [1.098, 1.306, 7.642], [7.339, 5.141, 6.888], [1.971, 14.697, 3.774], [0.89, 5.654, 9.211], [5.874, 5.216, 11.248], [13.088, 3.112, 11.405], [10.8, 12.893, 1.169], [1.018, 7.771, 4.88], [13.276, 8.591, 4.32], [3.969, 5.32, 0.262], [10.263, 3.099, 11.777], [1.652, 3.265, 11.745], [4.554, 0.738, 14.358], [4.481, 0.292, 10.313], [7.938, 1.958, 8.861], [3.332, 12.643, 2.541], [10.934, 1.669, 1.039], [10.177, 8.455, 13.77], [13.277, 0.754, 5.367], [2.14, 3.906, 4.728], [0.955, 9.727, 8.851], [14.569, 10.756, 13.006], [7.29, 3.822, 14.312], [5.228, 11.726, 9.386], [5.917, 2.998, 3.282], [5.411, 7.704, 14.445], [13.683, 11.27, 3.359], [5.32, 14.784, 6.065], [8.99, 12.645, 7.437], [11.076, 12.123, 5.542], [12.967, 7.959, 11.606], [5.125, 7.056, 4.171], [13.451, 4.648, 2.922], [0.706, 14.241, 14.222], [11.583, 1.032, 8.607], [2.009, 9.17, 1.359], [11.235, 5.44, 14.54], [1.666, 3.119, 0.981], [11.898, 8.156, 7.598], [4.078, 7.547, 8.138], [8.018, 14.68, 13.303], [3.983, 11.622, 13.26], [9.153, 4.939, 3.165], [2.731, 7.675, 12.23], [12.566, 8.824, 0.405], [13.316, 4.045, 6.917]]}}, "structure_relaxed_by_dft": {"cubic_cell_side_angstrom": 14.949, "positions_angstrom": {"Ge": [[13.326, 4.89, 9.441], [3.527, 2.234, 2.502], [2.64, 2.079, 9.672], [8.202, 12.795, 1.787], [6.218, 5.222, 2.129], [7.419, 6.294, 13.318], [5.406, 9.901, 7.762], [8.976, 8.973, 9.766], [5.043, 7.495, 10.691], [3.106, 13.527, 14.911], [11.857, 6.849, 9.771], [14.822, 11.505, 10.51], [1.939, 1.555, 13.815], [11.442, 14.545, 3.915], [4.993, 4.443, 5.43], [5.497, 1.548, 8.158], [11.592, 10.659, 2.195], [0.974, 5.732, 3.242], [8.107, 8.566, 1.686], [13.228, 13.656, 7.244], [11.287, 14.048, 10.347], [9.575, 3.905, 0.761], [7.683, 7.25, 5.178], [4.098, 13.066, 7.53], [1.742, 13.743, 8.045], [10.839, 3.208, 4.519], [9.424, 0.496, 7.382], [11.607, 6.718, 2.12], [0.647, 7.945, 10.672], [13.616, 4.019, 0.07], [2.242, 9.896, 13.711], [1.719, 6.621, 1.046], [10.366, 1.025, 13.37], [11.955, 6.391, 5.889]], "Te": [[3.938, 10.987, 5.902], [14.323, 14.85, 2.871], [7.313, 12.085, 4.115], [9.97, 9.258, 3.666], [1.166, 13.707, 10.6], [12.317, 11.709, 9.594], [9.176, 0.974, 4.788], [0.422, 12.177, 6.457], [5.959, 9.981, 2.863], [8.75, 13.57, 10.6], [12.392, 14.499, 12.655], [10.196, 4.471, 6.872], [7.881, 9.303, 7.156], [6.769, 9.292, 11.408], [4.071, 3.788, 8.23], [7.459, 10.802, 0.16], [7.166, 0.105, 1.239], [9.382, 6.354, 10.321], [14.898, 6.288, 14.168], [9.511, 11.116, 13.104], [1.146, 1.291, 7.612], [7.436, 5.23, 6.883], [2.132, 14.893, 3.653], [0.852, 5.721, 9.322], [5.841, 5.15, 11.412], [13.104, 3.172, 11.489], [10.777, 12.962, 1.299], [1.043, 7.637, 5.035], [13.518, 8.603, 4.279], [3.893, 5.26, 0.383], [10.257, 3.11, 11.798], [1.508, 3.195, 11.801], [4.407, 0.756, 14.24], [4.565, 0.425, 10.351], [7.941, 2.099, 8.808], [3.366, 12.747, 2.435], [10.927, 1.666, 0.941], [10.316, 8.576, 13.811], [13.5, 0.895, 5.362], [2.262, 3.783, 4.449], [1.143, 9.836, 8.955], [14.797, 10.76, 13.073], [7.267, 3.755, 14.539], [5.337, 11.84, 9.509], [6.151, 2.888, 3.576], [5.441, 7.593, 14.763], [13.855, 11.327, 3.378], [5.332, 14.906, 6.097], [9.178, 12.854, 7.506], [11.34, 12.386, 5.638], [13.131, 8.156, 11.648], [5.071, 6.935, 4.33], [13.555, 4.644, 2.82], [0.649, 14.272, 14.412], [11.659, 1.134, 8.575], [2.064, 9.197, 1.305], [11.203, 5.532, 14.515], [1.378, 3.077, 0.89], [11.982, 8.347, 7.691], [4.18, 7.631, 8.251], [8.076, 14.696, 13.295], [4.066, 11.69, 13.332], [9.289, 5.022, 3.114], [2.788, 7.646, 12.374], [12.623, 9.021, 0.425], [13.425, 4.272, 6.868]]}}, "run_times": ["melt and quench on a learned NEP in LAMMPS, and an anneal on PET-MAD-S 1.6, 6 runs (100 atoms): 736 to 865 s each on 4 vCPUs (Intel Xeon).", "r²SCAN+rVV10 relaxation in VASP, 6 runs (100 atoms): 643 to 1,820 s each on 16 vCPUs (AMD EPYC, Intel Xeon).", "r²SCAN response to a field in VASP, with no result: 67 s on 16 vCPUs (Intel Xeon).", "r²SCAN+rVV10 elastic constants in VASP, 6 runs (100 atoms): 756 to 1,732 s each on 16 vCPUs (AMD EPYC, Intel Xeon).", "HSE06 levels in VASP, 4 runs (100 atoms): 233 to 349 s each on 16 vCPUs (AMD EPYC, Intel Xeon).", "r²SCAN optical spectrum in VASP, 4 runs (100 atoms): 452 to 782 s each on 16 vCPUs (AMD EPYC, Intel Xeon).", "r²SCAN response to a field in VASP, 3 runs (100 atoms): 1,940 to 3,741 s each on 16 vCPUs (AMD EPYC, Intel Xeon).", "r²SCAN+rVV10 force constants in VASP, 3 runs (100 atoms): 490 to 824 s each on 16 vCPUs (AMD EPYC, Intel Xeon)."]}